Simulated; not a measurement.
{"material": "amorphous Hf₂Si₂O₅N₂", "defect": "electrons trapped by the film itself, singly and as a closed-shell pair", "method": "These results are calculated by density functional theory, in the hybrid HSE06 unless a key names another functional. The film is modelled by 6 periodic cells, with no surface, which were chosen from 12 for a low energy, a wide gap and few dangling bonds. First the learned potential PET-MAD-S 1.6 quenched them from the melt at about 70 K/ps, with springs to keep hot anions from pairing. r²SCAN then aged each by keeping whichever of over 100 local disturbances lowered it, and r²SCAN+rVV10 relaxed it to zero stress. Plain r²SCAN then relaxed its atoms once more. Each site is one cell, with the deepest trap that was found in it at each charge. A pair can lie elsewhere than a single carrier, or switch several bonds, so U needn't be one trap's. Our plane-wave PAW DFT code relaxed each charge at fixed volume and spin, first in r²SCAN (500 eV) from distorted starts and from the neighbouring charges' structures, and then in HSE06 (450 eV) from the best of those, at Γ. Spin–orbit coupling and zero-point motion are left out. Charged cells have Kumagai and Oba's correction, and vertical levels that of Gake et al., both in our own code, with the film's dielectric constants from perturbation theory in r²SCAN, at Γ in one to three of its cells.", "known_error": "In our tests, mostly on vacancies, H and main-group guests in oxides and nitrides, a site's thermodynamic level in HSE06 moved by 0.05 eV in VASP at the same structures (root mean square), by 0.2 in a cell four times as large, and by 0.2 with 60% more starts, which moved a mean of six sites by 0.1. Most hardly moved, and a few by 1 eV or more. Those starts moved HSE06's vertical levels by 0.4 eV, and formation energies in both HSE06 and r²SCAN by 0.2, apart from two sites in Si₃N₄. Where we compared them, HSE06's gaps of such cells lay from about 1.5 eV under measured ones (SiO₂ and AlN) to about 1 over (Nb₂O₅), so whether a level near an edge is in a real film's gap isn't settled.", "check_against_measurements": "We found no measured level of an identified defect in an amorphous nitride. In HSE06, eleven vertical levels in amorphous oxides were 0.9 eV from measured absorption, photoemission and detrapping energies (root mean square), which misses our bar of 0.6, though an absorption also has the attraction that these leave out. The error in a change was 1.2 eV, against 2.1 for predicting none. HSE06's thermodynamic levels in two silicate glasses failed against redox potentials in melts: under 80% of pairs were in order, and changes were worse than predicting none. A melt compensates each charge and these cells don't, and the errors follow the defect's charge, by about 1 eV for each unit.", "definitions": "A level is the Fermi level at which two relaxed charges are equal in energy, whatever barrier lies between them. A vertical level keeps the atoms of its first charge, and has no attraction between electron and hole. Each method's edges are its own highest filled and lowest empty levels of the same cell with nothing added. They can be tail states, and they and the film's own traps can lie on the miscoordinated atoms that a fast quench leaves. U is the level at which a charge gains an electron less that at which it loses one. A carrier counts as spread if under about half of it lies in a sphere of 15 atoms' volume. So small a cell can't hold a shallow, hydrogen-like state. A state with no unpaired electron is spin-restricted. Each method has its own state of each charge, which is the lowest that it found, except that one with a spread carrier has to be 0.7 eV lower to count. Charges that weren't tried can be lower, as the film itself can trap further carriers. A bond is any contact within 0.45 Å of the covalent radii's sum that no third atom bridges at over 80°. An atom's spin or share is that in its Voronoi cell.", "charges_tried": ["0", "−1", "−2"], "site": "5 of 6", "the_host_cells_atoms_by_number_of_bonds_in_r2scan": {"Hf": {"4": 2, "5": 2, "6": 10, "7": 6}, "N": {"3": 11, "4": 8, "5": 1}, "O": {"2": 23, "3": 24, "4": 3}, "Si": {"4": 20}}, "structure_before_relaxing_made_from_the_r2scan_host": {"lattice_angstrom": [[10.618, -0.481, -0.106], [-0.513, 11.614, -0.284], [-0.089, -0.256, 11.61]], "positions_angstrom": {"Hf1": [6.09, 10.87, 4.7], "Hf2": [5.88, 0.7, 11.68], "Hf3": [9.76, 3.67, 6.21], "Hf4": [1.76, 4.45, 9.17], "Hf5": [2.47, 8.96, 8.69], "Hf6": [9.91, 1.91, 2.24], "Hf7": [1.46, 0.13, 4.27], "Hf8": [2.86, 9.08, 4.97], "Hf9": [1.27, 7.53, 0.09], "Hf10": [4.61, 1.4, 3.72], "Hf11": [6.99, 8.47, 8.68], "Hf12": [1.08, 6.0, 3.4], "Hf13": [9.9, 6.25, 8.95], "Hf14": [1.81, 0.58, 9.73], "Hf15": [5.32, -0.4, 8.41], "Hf16": [8.43, -0.03, 9.3], "Hf17": [5.89, 6.72, 4.88], "Hf18": [1.42, 6.44, 6.51], "Hf19": [10.07, 9.62, 10.82], "Hf20": [10.38, 9.17, 7.0], "N21": [6.14, 7.63, 6.65], "N22": [10.36, 0.13, 10.39], "N23": [6.43, 0.44, 9.86], "N24": [4.68, 5.22, 5.79], "N25": [2.71, 1.22, 2.49], "N26": [1.7, 9.86, 3.48], "N27": [3.56, 3.17, 3.98], "N28": [1.33, 4.07, 2.5], "N29": [8.08, 9.82, 10.1], "N30": [0.23, 5.09, 7.69], "N31": [3.77, 3.9, 9.77], "N32": [4.62, 10.05, 6.0], "N33": [8.84, 2.13, 9.4], "N34": [4.44, 7.88, 3.98], "N35": [3.41, 7.6, 6.94], "N36": [6.13, 10.68, 0.53], "N37": [3.26, 1.52, 11.28], "N38": [-0.24, 3.24, 0.46], "N39": [10.15, 5.33, 4.83], "N40": [0.63, 1.97, 3.83], "O41": [10.26, 7.29, 3.1], "O42": [2.8, 5.41, 7.72], "O43": [8.35, 2.83, 2.98], "O44": [2.47, 7.1, 2.05], "O45": [5.02, 6.34, 1.87], "O46": [7.47, 2.22, 0.49], "O47": [5.77, 5.27, 11.04], "O48": [8.82, 7.84, 8.15], "O49": [6.4, 3.51, 9.19], "O50": [4.63, 1.17, 7.47], "O51": [4.69, 9.06, 8.51], "O52": [9.15, 0.14, 1.98], "O53": [9.87, 9.94, 2.9], "O54": [4.3, 8.8, 1.39], "O55": [5.83, 2.0, 2.27], "O56": [2.04, 4.97, 5.07], "O57": [7.78, 6.66, 4.2], "O58": [4.47, 3.91, 0.88], "O59": [8.12, 3.71, 7.21], "O60": [2.02, 1.0, 7.81], "O61": [5.23, 5.86, 8.55], "O62": [1.74, 7.43, 4.76], "O63": [2.45, 8.1, 10.43], "O64": [8.56, 4.93, 9.47], "O65": [5.99, 1.1, 5.02], "O66": [6.79, 4.5, 1.77], "O67": [2.13, 4.4, -0.09], "O68": [7.2, 9.95, 3.24], "O69": [10.13, 1.73, 6.39], "O70": [0.36, 5.96, 1.21], "O71": [8.37, 9.26, 0.91], "O72": [1.72, 9.71, 6.63], "O73": [3.01, 10.9, 9.09], "O74": [3.08, 0.7, 5.34], "O75": [7.27, -1.31, 8.09], "O76": [9.26, 10.97, 7.5], "O77": [0.87, 5.91, 10.16], "O78": [10.39, 10.8, 5.43], "O79": [0.55, 10.12, 9.12], "O80": [3.05, 3.07, 6.58], "O81": [-0.44, 8.03, 10.62], "O82": [4.67, 10.92, 3.02], "O83": [0.99, 2.65, 9.65], "O84": [9.69, 7.99, 5.55], "O85": [0.76, 7.8, 7.92], "O86": [1.76, -0.21, 0.22], "O87": [0.51, 9.14, 1.12], "O88": [6.41, 8.04, 10.59], "O89": [8.33, -0.1, 5.69], "O90": [3.76, 11.34, 0.65], "Si91": [7.13, 2.93, 1.91], "Si92": [9.35, 6.81, 4.5], "Si93": [3.2, 1.47, 6.83], "Si94": [5.55, 5.13, 0.95], "Si95": [10.17, 1.83, 10.39], "Si96": [4.04, 7.54, 2.38], "Si97": [8.38, 10.25, 2.23], "Si98": [0.35, 9.21, 2.73], "Si99": [4.81, 8.63, 6.88], "Si100": [9.75, 0.18, 6.35], "Si101": [8.0, 3.52, 8.86], "Si102": [7.07, 9.29, 11.37], "Si103": [0.84, 4.42, 0.93], "Si104": [4.27, 6.06, 7.24], "Si105": [4.78, 10.32, 1.49], "Si106": [3.4, 3.22, 11.27], "Si107": [2.08, 2.71, 3.21], "Si108": [3.43, 4.12, 5.36], "Si109": [5.3, 4.61, 9.61], "Si110": [2.92, 0.67, 0.92]}}, "gap_in_hse06_ev": 4.62, "gap_in_r2scan_ev": 3.65, "levels": [{"charges": "0/−1", "above_valence_edge_in_hse06_ev": 3.94, "below_conduction_edge_in_hse06_ev": 0.68, "above_valence_edge_in_r2scan_ev": 3.26}, {"charges": "−1/−2", "above_valence_edge_in_hse06_ev": 4.21, "below_conduction_edge_in_hse06_ev": 0.41, "above_valence_edge_in_r2scan_ev": 3.59}, {"charges": "0/−2", "above_valence_edge_in_hse06_ev": 4.08, "below_conduction_edge_in_hse06_ev": 0.54, "above_valence_edge_in_r2scan_ev": 3.43}], "vertical_levels": [{"from_charge": "−1", "to_charge": "0", "above_valence_edge_in_hse06_ev": 2.65, "below_conduction_edge_in_hse06_ev": 1.97}, {"from_charge": "−2", "to_charge": "−1", "above_valence_edge_in_hse06_ev": 2.03, "below_conduction_edge_in_hse06_ev": 2.59}], "u_by_charge_in_hse06_ev": {"−1": 0.27}, "states_in_hse06": [{"charge": "0", "unpaired_electrons": 0, "lowest_of_the_charges_tried_at_fermi_levels": "below 3.94 eV", "unpaired_electrons_tried_in_either_method": [0], "starts": {"HSE06": 1, "r²SCAN": 4}, "largest_force_ev_per_angstrom": 0.023}, {"charge": "−1", "unpaired_electrons": 1, "carriers": "bound", "lowest_of_the_charges_tried_at_fermi_levels": "above 3.94 eV and below 4.21 eV", "correction_included_in_hse06_ev": 0.11, "atoms_with_most_spin": [{"atom": "Hf2", "spin": 0.51, "bonds": "N at 1.93, O at 2.05, N at 2.15, O at 2.39, O at 2.48 Å"}, {"atom": "Hf16", "spin": 0.16, "bonds": "N at 2.10, O at 2.11, N at 2.13, O at 2.19, N at 2.20, N at 2.25 Å"}], "other_minima": [{"uncorrected_energy_over_this_in_hse06_ev": 0.24, "unpaired_electrons": 1}, {"uncorrected_energy_over_this_in_hse06_ev": 0.31, "unpaired_electrons": 1}, {"uncorrected_energy_over_this_in_hse06_ev": 0.37, "unpaired_electrons": 1}], "unpaired_electrons_tried_in_either_method": [1], "starts": {"HSE06": 6, "r²SCAN": 13}, "largest_force_ev_per_angstrom": 0.041, "relaxed_positions_of_atoms_that_moved_over_0.15_angstrom": {"Hf2": [6.45, 0.66, 11.86], "N36": [6.21, 10.49, 0.64], "N37": [2.98, 1.6, 11.26], "O43": [8.45, 3.06, 3.17], "O45": [4.91, 6.42, 1.7], "O46": [7.81, 2.43, 0.77], "O52": [8.98, 0.18, 2.12], "O54": [4.09, 8.89, 1.38], "O55": [5.99, 2.08, 2.37], "O66": [6.71, 4.64, 1.9], "O86": [1.89, -0.32, 0.21], "O90": [3.95, 11.52, 0.6], "Si91": [7.22, 3.12, 2.11]}}, {"charge": "−2", "unpaired_electrons": 0, "carriers": "bound", "lowest_of_the_charges_tried_at_fermi_levels": "above 4.21 eV", "correction_included_in_hse06_ev": 0.52, "trapped_pairs": [{"what": "a pair of electrons", "mainly_on": [{"atom": "Si98", "share": 0.28, "bonds": "O at 1.71, N at 1.76, O at 1.82, O at 1.83 Å"}, {"atom": "Hf9", "share": 0.14, "bonds": "O at 2.00, O at 2.03, O at 2.08, O at 2.11, O at 2.16 Å"}, {"atom": "Hf12", "share": 0.12, "bonds": "O at 2.03, O at 2.08, O at 2.21, O at 2.24, N at 2.31, O at 2.44, N at 2.45 Å"}]}], "unpaired_electrons_tried_in_either_method": [0], "starts": {"HSE06": 1, "r²SCAN": 18}, "largest_force_ev_per_angstrom": 0.04, "relaxed_positions_of_atoms_that_moved_over_0.15_angstrom": {"Hf7": [1.36, 0.01, 4.17], "Hf9": [1.14, 7.7, 0.15], "Hf12": [1.14, 6.22, 3.21], "Hf17": [5.95, 6.67, 5.0], "N28": [1.18, 4.02, 2.51], "N34": [4.61, 7.89, 4.06], "N36": [6.01, 10.56, 0.51], "N37": [3.48, 1.56, 11.35], "N39": [10.24, 5.34, 4.98], "O41": [10.08, 7.21, 3.14], "O43": [8.3, 2.57, 2.95], "O44": [2.96, 6.47, 2.32], "O45": [5.5, 6.45, 1.92], "O46": [7.44, 2.01, 0.47], "O52": [9.45, -0.04, 1.81], "O53": [9.99, 9.74, 2.92], "O54": [4.18, 8.69, 1.48], "O57": [7.79, 6.48, 4.36], "O58": [4.48, 4.11, 0.96], "O66": [6.92, 4.35, 1.7], "O68": [7.34, 10.1, 3.25], "O71": [8.26, 9.12, 0.96], "O86": [1.76, 0.01, 0.09], "O87": [0.44, 9.49, 0.96], "Si91": [7.11, 2.76, 1.87], "Si94": [5.72, 5.16, 0.98], "Si96": [4.27, 7.38, 2.49], "Si97": [8.55, 10.14, 2.23], "Si98": [0.59, 8.94, 2.56]}}]}